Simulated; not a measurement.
{"material": "amorphous SiO₂/largely crystalline HfO₂ with an oxide layer of 50% Lu and 50% Y", "family": "dipole layers between amorphous silica and largely crystalline hafnia", "design": {"dopant": "Lu", "codopant": "Y", "share": 50}, "added_cations_1e14_per_cm2": {"Lu": 3.63, "Y": 3.63}, "method": "Learned potentials made this structure. NEP89 quenched the two films, and PET-MAD relaxed them, and then, with every mass set to 25 u, melted the middle of the stack at 5000 K, held it at 3200 K for 4.5 ps, cooled it to 1400 K in 9 ps and then to 100 K, and relaxed it. r²SCAN at 500 eV (PAW, Γ point, dipole correction) then relaxed it for up to 12 steps, towards 0.12 eV/Å. Atoms tagged 0 stayed where the potentials put them, and those tagged 2 moved as one body. The undoped stacks' and crystalline oxides' values were calculated beforehand in the DFT code, with the same PAW files. A threshold shift is the vacuum step of a blank, which is the same stack with a layer of HfO₂, less this stack's.", "check_against_measurements": "This method missed its check: for six elements, differences between mean shifts were 0.32 V off, where 0.25 was allowed and predicting no change gives 0.44. That supports a large change's direction, and not its size. The other quantities are unchecked. No measured shift was compared for Lu. Measured with Y alone, in other stacks: −0.14 V for 0.1 nm of its oxide, and −0.22 V for 0.7 nm (Zheng et al., IEEE Transactions on Electron Devices, 2022).", "limits": "There is no silicon channel, gate metal or fixed charge, and the layer was put at the interface by hand. The potentials have no explicit long-range electrostatics. PET-MAD's energies favour large dipoles more than r²SCAN's do, so it probably exaggerates differences between layers. The slab's free faces can set its gap. The melt's height is fixed by an assumed volume for each oxide, which the added thickness mostly repeats.", "note": "This is one small glass. Its step scatters from glass to glass by 0.6 to 1.2 V, depending on the layer, so only the mean of many is a prediction. A state's shares are as the DFT code divides it among the atoms, and another division would give other shares.", "zero_of_the_shifts": "The blank only adds HfO₂ to HfO₂, which should shift nothing, yet its vacuum step lies 0.26 ± 0.05 V from that of the stack with no layer, for an unknown cause. So the zero of these shifts is unsure by about that much, and those from the blank were mostly more negative than the measured ones.", "threshold_shift_of_all_cells_V": {"mean": -0.373, "standard_error": 0.077, "cells": 128, "mean_from_the_stack_with_no_layer": -0.108}, "r2SCAN": {"vacuum_step_hafnia_less_silica_eV": -0.213, "slab_gap_eV": 4.028, "highest_filled_state_shares": {"O": 0.94, "Si": 0.0, "Hf": 0.05, "Y": 0.01, "Lu": 0.01}, "lowest_empty_state_shares": {"O": 0.49, "Si": 0.07, "Hf": 0.24, "Y": 0.18, "Lu": 0.02}, "threshold_shift_V": -1.395, "largest_force_left_eV_per_angstrom": 0.061, "dopants": {"Lu": {"effective_coordination_number": 5.35, "oxygen_bond_angstrom": 2.188, "share_of_its_oxygens_on_Si": 0.59, "share_of_its_oxygens_on_Hf": 0.5}, "Y": {"effective_coordination_number": 5.25, "oxygen_bond_angstrom": 2.263, "share_of_its_oxygens_on_Si": 0.4, "share_of_its_oxygens_on_Hf": 0.7}}, "Si_O_Si_bridges": 41, "oxygens_on_one_Si": 14, "O_O_bonds": 0}, "structure_from_the_learned_potentials": {"cell_angstrom": [10.5, 10.5, 29.0], "elements": "O O O Si O Si O Si O O O Si Si O Si O Si O O Si O O O Si Si O O O Si Si O Si O Si O Si O Si O Si O O Si O Si O O O O Si O O O O O O O O O O Si O Si O Si O O O O O Si O Hf Hf O Hf O O O O O O Hf O Hf Hf O Hf O Hf O O O O O Hf Hf Hf O O Hf O Hf O O O O Hf Hf O O O Hf O O O Hf O O Hf O O O Hf O O O O O O Hf O Hf O O O Hf O O Hf O O Hf O Y O O O O Y Lu O O Y O O Lu O O Lu O Lu Y O", "tags": "11101001101000111110100100000011100101010110010010110101001111001000111022211212212212111122111211121212112121212212112221222121211121221212122111111111111111111111", "positions_angstrom": [[2.386, 5.393, 9.759], [3.461, 9.632, 12.06], [4.689, 0.352, 9.952], [3.048, 6.274, 8.547], [5.755, 5.922, 9.937], [3.704, 4.766, 6.082], [3.866, 1.414, 7.592], [3.445, 0.331, 11.028], [0.285, 8.134, 12.378], [5.513, 8.206, 5.467], [7.806, 6.864, 11.252], [8.765, 9.824, 6.4], [5.03, 0.634, 8.409], [2.208, 0.648, 5.643], [1.303, 7.455, 11.29], [6.08, 8.268, 12.61], [5.64, 7.281, 9.059], [8.102, 9.541, 11.315], [8.345, 1.5, 10.027], [8.962, 6.721, 6.591], [1.137, 0.326, 15.088], [8.94, 5.704, 7.871], [10.147, 10.12, 5.556], [1.168, 5.435, 15.26], [7.987, 1.631, 8.387], [7.657, 6.452, 5.621], [0.04, 3.918, 9.028], [5.44, 9.821, 7.518], [5.764, 9.775, 5.911], [8.961, 4.293, 8.667], [2.628, 7.002, 12.034], [7.0, 8.381, 11.343], [2.184, 0.365, 9.974], [3.611, 1.467, 5.992], [2.461, 5.691, 5.479], [4.165, 4.596, 14.853], [8.666, 0.412, 7.59], [0.287, 3.898, 12.852], [1.766, 6.825, 7.726], [1.131, 9.822, 9.329], [6.324, 6.992, 7.665], [8.024, 4.482, 9.98], [4.129, 2.173, 13.342], [6.371, 1.542, 8.459], [6.106, 6.777, 6.059], [0.741, 5.316, 13.66], [8.414, 3.063, 7.737], [5.112, 5.533, 5.656], [1.46, 8.345, 9.936], [1.471, 6.856, 6.117], [6.277, 8.482, 9.894], [10.222, 10.27, 10.002], [4.819, 0.511, 5.315], [3.945, 3.795, 13.457], [8.879, 8.308, 6.996], [6.538, 4.645, 12.117], [3.632, 4.993, 7.702], [3.628, 3.132, 5.67], [9.47, 0.923, 19.253], [0.483, 2.673, 13.856], [9.052, 0.307, 10.96], [8.098, 2.646, 14.547], [1.202, 9.896, 6.062], [1.726, 8.403, 5.582], [6.991, 5.435, 10.839], [1.096, 9.805, 7.666], [4.09, 7.516, 8.746], [7.354, 10.024, 5.583], [9.252, 4.29, 12.546], [3.423, 1.595, 14.739], [0.956, 4.758, 10.189], [10.402, 6.494, 5.849], [4.104, 9.36, 23.251], [9.36, 9.356, 23.263], [5.25, 0.607, 23.685], [2.764, 9.395, 19.596], [4.16, 0.35, 19.454], [0.324, 2.355, 21.866], [9.092, 7.65, 14.459], [5.576, 5.859, 21.866], [5.246, 4.11, 23.68], [1.788, 7.53, 19.97], [4.1, 5.857, 23.25], [8.106, 2.356, 21.68], [5.775, 9.602, 18.486], [1.441, 0.607, 22.148], [6.847, 8.32, 19.766], [9.022, 4.753, 17.35], [10.306, 9.007, 19.063], [5.827, 4.14, 18.129], [0.327, 9.357, 21.868], [8.102, 5.859, 21.679], [1.55, 0.561, 19.933], [9.509, 6.601, 17.718], [2.145, 6.298, 17.778], [1.436, 7.606, 22.144], [3.107, 10.487, 16.048], [2.945, 2.107, 19.455], [4.233, 2.988, 18.385], [2.81, 0.612, 23.623], [9.434, 1.231, 14.615], [0.003, 7.602, 23.678], [2.882, 5.759, 19.522], [5.246, 7.608, 23.681], [4.617, 5.708, 18.567], [4.191, 8.328, 18.726], [8.064, 0.608, 23.641], [0.625, 7.662, 17.777], [4.101, 2.357, 23.252], [9.342, 3.776, 18.954], [2.849, 5.854, 21.661], [7.112, 2.51, 17.675], [1.438, 4.105, 22.145], [2.855, 9.368, 21.663], [4.94, 0.255, 16.76], [5.581, 9.36, 21.871], [8.032, 2.364, 19.501], [10.031, 1.726, 16.514], [2.807, 4.109, 23.619], [9.358, 2.353, 23.262], [0.321, 5.854, 21.862], [2.561, 4.563, 15.473], [8.061, 7.608, 23.636], [6.692, 4.108, 22.162], [0.003, 4.104, 23.68], [7.17, 5.236, 17.083], [2.854, 2.355, 21.662], [6.944, 0.567, 20.024], [2.807, 7.609, 23.613], [1.165, 6.978, 15.637], [8.462, 9.551, 19.661], [7.733, 9.885, 17.825], [9.356, 5.854, 23.261], [4.428, 6.179, 14.722], [8.06, 4.107, 23.636], [8.11, 9.365, 21.68], [0.264, 0.309, 17.849], [0.008, 0.604, 23.683], [7.951, 0.03, 15.086], [6.696, 0.609, 22.165], [2.016, 9.439, 17.609], [5.58, 2.358, 21.872], [6.691, 7.608, 22.163], [2.019, 4.004, 19.908], [4.277, 7.122, 16.805], [5.713, 1.839, 13.459], [10.173, 9.15, 16.549], [2.04, 1.518, 17.547], [0.153, 4.467, 16.07], [0.629, 8.747, 14.523], [9.362, 6.521, 12.778], [3.499, 1.71, 11.925], [9.236, 1.055, 12.398], [7.514, 2.784, 12.455], [6.661, 3.882, 19.962], [3.247, 8.788, 15.071], [4.087, 7.952, 13.184], [5.111, 3.796, 15.89], [1.112, 3.755, 11.46], [7.994, 8.626, 16.077], [6.008, 8.279, 16.797], [1.466, 2.574, 15.778], [6.341, 1.713, 15.732], [0.279, 6.142, 10.846]]}, "structure_after_r2SCAN": {"cell_angstrom": [10.5, 10.5, 29.0], "elements": "O O O Si O Si O Si O O O Si Si O Si O Si O O Si O O O Si Si O O O Si Si O Si O Si O Si O Si O Si O O Si O Si O O O O Si O O O O O O O O O O Si O Si O Si O O O O O Si O Hf Hf O Hf O O O O O O Hf O Hf Hf O Hf O Hf O O O O O Hf Hf Hf O O Hf O Hf O O O O Hf Hf O O O Hf O O O Hf O O Hf O O O Hf O O O O O O Hf O Hf O O O Hf O O Hf O O Hf O Y O O O O Y Lu O O Y O O Lu O O Lu O Lu Y O", "tags": "11101001101000111110100100000011100101010110010010110101001111001000111022211212212212111122111211121212112121212212112221222121211121221212122111111111111111111111", "positions_angstrom": [[2.425, 5.385, 9.751], [3.494, 9.539, 11.974], [4.703, 0.294, 9.926], [3.048, 6.274, 8.547], [5.748, 5.93, 9.976], [3.704, 4.766, 6.082], [3.866, 1.414, 7.592], [3.452, 0.261, 10.981], [0.194, 8.082, 12.255], [5.513, 8.206, 5.467], [7.888, 6.887, 11.132], [8.765, 9.824, 6.4], [5.03, 0.634, 8.409], [2.208, 0.648, 5.643], [1.26, 7.412, 11.229], [6.176, 8.22, 12.568], [5.638, 7.275, 9.062], [8.104, 9.582, 11.261], [8.38, 1.51, 10.005], [8.962, 6.721, 6.591], [1.276, 0.198, 14.888], [8.94, 5.704, 7.871], [10.147, 10.12, 5.556], [1.354, 5.322, 15.101], [7.987, 1.631, 8.387], [7.657, 6.452, 5.621], [0.04, 3.918, 9.028], [5.44, 9.821, 7.518], [5.764, 9.775, 5.911], [8.961, 4.293, 8.667], [2.562, 6.972, 12.019], [7.065, 8.38, 11.284], [2.191, 0.316, 9.94], [3.611, 1.467, 5.992], [2.461, 5.691, 5.479], [4.346, 4.498, 14.634], [8.666, 0.412, 7.59], [0.434, 3.775, 12.741], [1.766, 6.825, 7.726], [1.14, 9.781, 9.307], [6.324, 6.992, 7.665], [7.992, 4.463, 9.952], [4.252, 2.092, 13.194], [6.371, 1.542, 8.459], [6.106, 6.777, 6.059], [0.858, 5.202, 13.526], [8.414, 3.063, 7.737], [5.112, 5.533, 5.656], [1.467, 8.296, 9.882], [1.471, 6.856, 6.117], [6.289, 8.486, 9.862], [10.22, 10.221, 9.926], [4.819, 0.511, 5.315], [4.124, 3.718, 13.23], [8.879, 8.308, 6.996], [6.737, 4.725, 12.186], [3.632, 4.993, 7.702], [3.628, 3.132, 5.67], [9.584, 0.732, 19.04], [0.646, 2.545, 13.723], [9.098, 0.296, 10.901], [8.229, 2.53, 14.424], [1.202, 9.896, 6.062], [1.726, 8.403, 5.582], [7.032, 5.464, 10.832], [1.096, 9.805, 7.666], [4.09, 7.516, 8.746], [7.354, 10.024, 5.583], [9.403, 4.137, 12.406], [3.572, 1.538, 14.598], [1.006, 4.713, 10.148], [10.402, 6.494, 5.849], [4.236, 9.171, 22.984], [9.493, 9.166, 22.996], [5.383, 0.418, 23.418], [2.908, 9.215, 19.355], [4.303, 0.176, 19.225], [0.457, 2.166, 21.599], [9.25, 7.4, 14.408], [5.709, 5.67, 21.599], [5.379, 3.921, 23.413], [1.921, 7.343, 19.699], [4.232, 5.667, 22.983], [8.239, 2.166, 21.413], [5.916, 9.423, 18.289], [1.574, 0.418, 21.881], [6.996, 8.109, 19.516], [9.228, 4.6, 17.192], [10.484, 8.866, 18.857], [5.991, 3.999, 17.861], [0.46, 9.168, 21.601], [8.234, 5.67, 21.412], [1.689, 0.396, 19.659], [9.68, 6.432, 17.628], [2.278, 6.089, 17.553], [1.569, 7.417, 21.877], [3.233, 10.373, 15.857], [3.125, 1.934, 19.206], [4.384, 2.837, 18.122], [2.943, 0.423, 23.357], [9.578, 1.122, 14.491], [0.136, 7.412, 23.411], [3.053, 5.568, 19.268], [5.379, 7.418, 23.414], [4.765, 5.551, 18.258], [4.341, 8.135, 18.542], [8.197, 0.418, 23.374], [0.782, 7.496, 17.594], [4.234, 2.167, 22.986], [9.491, 3.547, 18.754], [2.982, 5.664, 21.394], [7.201, 2.288, 17.445], [1.57, 3.916, 21.879], [2.988, 9.179, 21.396], [5.074, 0.074, 16.539], [5.714, 9.171, 21.604], [8.136, 2.166, 19.25], [10.204, 1.615, 16.361], [2.94, 3.919, 23.352], [9.491, 2.164, 22.996], [0.454, 5.665, 21.596], [2.749, 4.45, 15.258], [8.194, 7.419, 23.369], [6.824, 3.919, 21.895], [0.136, 3.915, 23.414], [7.395, 5.028, 16.836], [2.987, 2.166, 21.395], [7.058, 0.353, 19.77], [2.94, 7.42, 23.346], [1.36, 6.866, 15.464], [8.617, 9.348, 19.421], [7.866, 9.708, 17.608], [9.488, 5.664, 22.995], [4.582, 6.082, 14.497], [8.193, 3.917, 23.369], [8.243, 9.176, 21.413], [0.421, 0.155, 17.678], [0.14, 0.415, 23.416], [8.108, -0.117, 14.881], [6.829, 0.419, 21.898], [2.181, 9.253, 17.374], [5.713, 2.168, 21.605], [6.824, 7.419, 21.896], [2.179, 3.824, 19.642], [4.346, 7.018, 16.582], [5.829, 1.712, 13.24], [10.313, 9.008, 16.361], [2.225, 1.326, 17.319], [0.365, 4.347, 15.928], [0.774, 8.619, 14.365], [9.382, 6.348, 12.701], [3.507, 1.64, 11.84], [9.372, 1.032, 12.308], [7.63, 2.756, 12.366], [6.787, 3.711, 19.7], [3.347, 8.66, 14.891], [4.161, 7.844, 13.066], [5.298, 3.688, 15.643], [1.26, 3.666, 11.352], [8.11, 8.475, 15.88], [6.116, 8.117, 16.568], [1.641, 2.473, 15.629], [6.459, 1.525, 15.529], [0.286, 6.072, 10.779]]}, "run_times": ["melt and quench of 2 cells with the learned potential PET-MAD, 64 runs (164 atoms): 2,047 to 5,212 s each on 4 vCPUs (AMD EPYC, Intel Xeon).", "r²SCAN relaxation, 128 runs (164 atoms): 135 to 1,045 s each on 16 vCPUs (AMD EPYC, Intel Xeon).", "HSE06 single point, 4 runs (164 atoms): 810 to 1,024 s each on 16 vCPUs (Intel Xeon)."]}